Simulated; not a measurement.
{"formula": "Sr2P6O17", "space_group": "P2_1", "property": "point defect", "of": {"defect": "interstitial H"}, "method": {"name": "r²SCAN supercell at one k-point, searched from several starting structures in PBEsol, corrected for its size, and set against HSE06's band edges", "program": "VASP 6.6.1, with our DFT code for the band edges and the permittivity, and pydefect 0.10.1 for the correction", "known_error": "Hydrogen's levels were 0.07 eV from measured ones on average in eight semiconductors, though in wide gaps it came out deep where a shallow state is also seen; formation energies were 0.5 eV off for Schottky and Frenkel pairs, nearly all in halides, and a like calculation of neutral oxygen vacancies was 0.8 eV off."}, "notes": ["Charges from +1 to −1 were calculated, in a supercell of 100 atoms whose images lie 8.7 Å apart. There, at one mean-value k-point, away from Γ, VASP relaxed eleven defect structures with PBEsol, and then, with r²SCAN, the best at each charge that the defect held. A relaxation stops, often at its first step in the second functional, once it is predicted to gain under 4 meV more in the first or 8 meV in the second, and that gain is counted. One that runs out of steps may have up to 50 meV left. The size correction (after Kumagai and Oba) uses a static permittivity of 5.6 to 7.1 by axis.", "Only its likeliest places were calculated, so a lower one may have been missed. Only the nearest neighbours are listed, so longer bonds may be left out. HSE06 often makes so wide a gap too narrow, by a few tenths of an eV or, in the widest, by over 2 eV, so levels may lie further from one edge or both than is given, and one just inside the true gap may be missed. The edges' error also passes into the formation energies of charged states, and of those with a shallow or localised carrier.", "The remaining notes are on the crystal's structure and ground state.", "The gap in r²SCAN is typically 20 to 30% too narrow, by our tests."], "values": {"host_band_gap_eV": 7.49, "stable_charges": [1, -1], "transition_levels": [{"charges": "+1/-1", "above_valence_band_eV": 3.96, "below_conduction_band_eV": 3.52}], "formation_energy_with_fermi_level_at_valence_band_top_eV": {"+1": -2.41, "-1": 5.51}, "formation_energy_with_fermi_level_in_mid_gap_eV": 1.33, "growth_for_these_energies": {"favours_the_defect": "most", "chemical_potentials_from_elements_at_0_K_eV": {"H": -0.71}, "in_equilibrium_with": ["H₂ gas at 1000 K and 1 bar"]}}, "structure": {"cell": {"a": 7.189, "b": 13.318, "c": 7.204, "beta": 105.33}, "sites": [["Sr", "2a", 0.19, 0, 0.3784], ["Sr", "2a", 0.2155, 0.7143, 0.6716], ["P", "2a", 0.0134, 0.7799, 0.1016], ["P", "2a", 0.2425, 0.4595, 0.0228], ["P", "2a", 0.2592, 0.4911, 0.4466], ["P", "2a", 0.318, 0.2695, 0.4985], ["P", "2a", 0.3243, 0.9666, 0.8817], ["P", "2a", 0.34, 0.1811, 0.8839], ["O", "2a", 0.079, 0.8212, 0.3], ["O", "2a", 0.0946, 0.552, 0.4727], ["O", "2a", 0.1238, 0.1846, 0.8908], ["O", "2a", 0.1443, 0.5239, 0.8617], ["O", "2a", 0.1464, 0.7505, 0.9882], ["O", "2a", 0.1521, 0.3537, 0.031], ["O", "2a", 0.1693, 0.1924, 0.4134], ["O", "2a", 0.2064, 0.3754, 0.4618], ["O", "2a", 0.2269, 0.979, 0.0359], ["O", "2a", 0.2553, 0.5065, 0.2223], ["O", "2a", 0.2469, 0.9033, 0.7091], ["O", "2a", 0.3517, 0.076, 0.7856], ["O", "2a", 0.3634, 0.2614, 0.7338], ["O", "2a", 0.4564, 0.5155, 0.5623], ["O", "2a", 0.455, 0.435, 0.0198], ["O", "2a", 0.479, 0.1921, 0.0709], ["O", "2a", 0.4942, 0.7748, 0.5459]], "relaxed_in": "r²SCAN", "starting_structure": "a measured one from the Crystallography Open Database"}, "ground_state": {"method": "r²SCAN", "program": "our DFT code", "energy_above_hull_meV_per_atom": 0, "magnetic_order": "none"}, "notes_on_the_results": {"notes": ["Aligned by the mean electrostatic potential, HSE06's valence-band top lies 0.85 eV below r²SCAN's, and its conduction-band bottom 0.37 eV above r²SCAN's, whose gap is 6.26 eV with the supercell's settings. Unless it is said below, a deep level stays put while those edges move, so its depth changes by that edge's shift.", "The level (+1/−1) takes more than one electron at once (negative U), and there the charge 0 lies 1.66 eV higher.", "At a charge of +1, it has 2 O at 1.13 to 1.32 Å, and 2 O atoms have moved 0.6 to 0.7 Å off their sites. At a charge of −1, it has 1 P at 1.39 Å, and one P atom has moved 0.9 Å towards it.", "With the Fermi level at the valence-band top, the formation energy is 3.21 eV at a charge of 0. By these runs that charge is never stable.", "H₂ is taken as no richer than at 1000 K and 1 bar, and all else is at 0 K. Steam and hydrogen's other gaseous compounds are counted only as solids at 0 K, so in a crystal that hydrogen reduces easily the true formation energy is higher. With the Fermi level less than 2.41 eV above the valence-band top, or less than 1.97 eV below the conduction-band bottom, its energy is below zero, so it would form until it had pushed the Fermi level back."]}, "run_times": {"this_property": ["Our DFT code, r²SCAN single point (50 atoms, 20 k-points): 15 s on 16 vCPUs (AMD EPYC).", "Our DFT code, HSE06 single point with band energies (50 atoms, 12 k-points, bands at 1 k-point): 4.1 min on 32 vCPUs (AMD EPYC).", "Our DFT code, r²SCAN single point with band energies (50 atoms, 32 k-points, bands at 4 k-points): 25 s on 16 vCPUs (AMD EPYC).", "Our DFT code, r²SCAN DFPT Γ-point phonons, permittivity and Born charges with their ground state (50 atoms, 20 k-points, further k-points of its own for the field's response): 7.2 min on 16 vCPUs (AMD EPYC).", "pydefect, finite-size charge corrections, 11 runs: 2 to 3 s each on 4 vCPUs (AMD EPYC), summing to 28 s.", "Its runs, timed or not, include those on the perfect crystal, and any on an element, but not those behind its hull of competing phases."]}}